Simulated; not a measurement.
{"material": "amorphous Sb₁₇Te₈₃", "nominal_atomic_percent": {"Sb": 17.0, "Te": 83.0}, "how_its_cells_were_made": "A learned potential (a NEP) cooled 6 melts of about 100 atoms (starting temperature 1200 K) at 0.7 to 6.3 K/ps, under 0.3 GPa, and another, PET-MAD, annealed them. VASP, in r²SCAN+rVV10 without spin, then relaxed each glass's atoms and volume at 0 K. The melts were cooled under a load, which was chosen to bring six trial glasses near their measured densities. So fast a quench leaves more disorder than a real glass has, and the composition may really crystallise or unmix.", "remarks": ["Some of these results are doubtful; see the notes after them."], "cell": "Number 5 of 5. One cell's values scatter about the glass's.", "atoms_in_the_cell": {"Sb": 16, "Te": 81}, "structure": {"method": "A learned potential's quench, last relaxed in r²SCAN+rVV10 by our DFT code.", "cubic_cell_side_angstrom": 15.143, "positions_angstrom": {"Sb": [[2.94, 9.5, 8.43], [8.02, 4.75, 1.4], [5.95, 10.65, 5.0], [4.21, 2.74, 10.6], [11.78, 10.1, 3.18], [5.67, 1.51, 0.35], [9.55, 12.89, 5.33], [11.7, 14.61, 11.37], [13.58, 13.69, 4.65], [15.1, 2.58, 11.52], [0.72, 6.3, 6.77], [8.17, 14.23, 11.91], [6.71, 7.39, 7.66], [5.1, 3.09, 4.16], [12.64, 6.6, 10.33], [1.29, 14.92, 7.02]], "Te": [[9.74, 8.46, 4.81], [11.76, 12.76, 13.5], [7.47, 14.93, 8.31], [7.56, 9.23, 2.87], [1.3, 12.84, 5.0], [9.31, 11.16, 13.57], [5.31, 11.64, 14.28], [8.41, 10.08, 6.73], [6.88, 14.09, 5.11], [3.39, 2.96, 1.7], [1.34, 10.94, 0.7], [14.6, 14.41, 11.22], [10.47, 6.97, 8.54], [6.51, 13.33, 2.46], [5.09, 9.49, 1.01], [4.79, 1.26, 8.11], [5.59, 8.97, 10.07], [3.8, 14.54, 2.36], [8.37, 0.22, 14.48], [14.21, 4.13, 7.66], [1.67, 2.67, 9.27], [8.73, 5.7, 12.0], [10.92, 0.08, 4.07], [13.37, 7.62, 4.44], [9.14, 7.65, 0.57], [13.5, 12.36, 1.83], [2.23, 10.66, 11.04], [4.67, 8.29, 5.91], [10.25, 5.43, 3.16], [2.24, 8.45, 12.85], [12.51, 3.04, 10.4], [9.33, 11.67, 2.11], [10.12, 13.79, 7.96], [15.08, 0.65, 2.77], [7.41, 8.77, 13.88], [3.5, 10.54, 3.11], [0.39, 5.35, 12.36], [13.41, 8.4, 0.05], [12.92, 2.06, 1.69], [7.81, 5.63, 5.44], [2.3, 13.29, 9.31], [0.53, 10.37, 6.69], [4.82, 5.16, 8.18], [9.29, 10.06, 10.94], [5.36, 13.68, 11.57], [2.93, 4.7, 5.6], [0.48, 7.22, 1.31], [12.24, 11.32, 5.66], [0.75, 4.35, 3.85], [12.1, 4.57, 5.72], [2.16, 6.81, 9.18], [11.15, 13.96, 1.49], [13.62, 8.34, 7.2], [8.09, 1.57, 10.52], [10.39, 2.8, 6.8], [14.86, 10.17, 13.58], [13.54, 9.3, 10.44], [0.81, 8.73, 3.68], [11.44, 11.05, 9.58], [6.6, 3.26, 6.87], [5.95, 5.97, 3.11], [7.51, 2.06, 2.56], [9.44, 4.49, 9.09], [8.78, 2.98, 13.25], [2.69, 12.85, 14.42], [3.65, 5.66, 1.25], [1.16, 1.7, 14.51], [14.91, 2.13, 5.21], [11.8, 1.86, 12.88], [6.51, 11.57, 9.21], [11.52, 5.13, 0.69], [4.57, 6.89, 12.18], [3.79, 0.6, 4.83], [11.16, 6.66, 12.8], [3.0, 4.6, 12.96], [3.91, 0.67, 12.67], [4.36, 12.39, 7.58], [14.38, 3.76, 15.12], [6.18, 3.94, 14.03], [13.68, 14.83, 7.45], [14.86, 14.5, 14.02]]}}, "density": {"method": "The volume that VASP's r²SCAN+rVV10 gave after the learned potential's quench.", "known_error": "It was about 4% under the measured density in 32 chalcogenide glasses and films.", "g_per_cm3": 5.87}, "thermal_conductivity": {"method": "Calculated by the harmonic theory of Allen and Feldman, in r²SCAN+rVV10 without spin, by our plane-wave PAW DFT code. That relaxed the cell's atoms again at its volume, to 0.003 eV/Å, and found its force constants by perturbation theory, at 300 eV and Γ. They were interpolated to 4×4×4 wavevectors. The long-ranged forces of the Born charges are left out in this cell, where the filled and empty levels at that k-point, which may be a defect's, lie within 0.5 eV, and the levels there are smeared by 0.05 eV. A mode's diffusivity sums its couplings to the others by the heat flux, and we gave that sum's delta function a Gaussian's standard deviation of 0.26 meV, which is four spacings of the lower half of the modes. The modes have Bose–Einstein statistics, and the structure is frozen at every temperature. Anharmonicity, the long free paths of sound waves, any electrons' heat and a film's interfaces are left out.", "known_error": "It usually reads low, and it failed its check on changes. For about 35 chalcogenide glasses and films at room temperature, it gave a median of about 0.75 of the measured value, and 0.6 to 1.15 for eight in ten. Most bulk selenides read about 0.7, as did Ge₂Sb₂Te₅, the best-measured film, while one laboratory's films and two Te-rich glasses mostly read high. It followed the changes among bulk Ge–Ga–Se glasses, but among like tellurides it did worse than assuming none. Other temperatures are unchecked, and many such glasses soften or crystallise below 600 K.", "at_300_k_w_per_m_k": 0.151, "along_x_y_and_z_at_300_k_w_per_m_k": [0.159, 0.14, 0.153], "by_temperature_w_per_m_k": {"100 K": 0.142, "150 K": 0.147, "200 K": 0.149, "250 K": 0.15, "300 K": 0.151, "400 K": 0.151, "500 K": 0.152, "600 K": 0.152}}, "notes_on_the_results": {"remarks": ["3 of the 6 melts showed Bragg peaks at first, and ended amorphous only when cooled again, faster.", "1 of the 6 melts ended with crystallites or stacked layers, and is left out."]}, "run_times": ["r²SCAN+rVV10 relaxation, perturbation theory and Allen–Feldman sums in our DFT code (97 atoms): 3,006 s on 16 vCPUs (AMD EPYC)."]}